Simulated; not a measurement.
{"formula": "Y2Ni3Al9", "space_group": "C2/c", "property": "plasma frequency and Fermi velocity", "method": {"name": "r²SCAN", "program": "The DFT code and BoltzTraP2 26.3.1", "known_error": "In our tests on 28 metals, its plasma frequencies missed the measured ones by 13% in the median and were mostly too high, most of all in the magnets Fe and FeSn, at 1.7 and 2.6 times the measured."}, "notes": ["BoltzTraP2 interpolated the bands from 1037 irreducible k-points. The sums over the Fermi surface are at 300 K, without spin–orbit coupling. The plasma frequency is Drude's, unscreened. All electrons are taken to have one mean free path λ, which isn't calculated. Correlations that make electrons heavier are left out."], "values": {"plasma_frequency_eV": 1.89, "rms_fermi_velocity_1e5_m_per_s": 2.2, "resistivity_times_mean_free_path_1e-16_ohm_m2": 33.1, "lowest_plasma_frequency_eV": 1.73, "highest_plasma_frequency_eV": 2.09, "resistivity_times_mean_free_path_along_best_axis_1e-16_ohm_m2": 28.0, "resistivity_times_mean_free_path_along_worst_axis_1e-16_ohm_m2": 38.9}, "structure": {"cell": {"a": 12.895, "b": 7.388, "c": 10.183, "beta": 114.87}, "sites": [["Y", "8f", 0.1698, 0.0842, 0.25], ["Ni", "4c", 0.25, 0.25, 0], ["Ni", "8f", 0.0855, 0.2437, 0.5007], ["Al", "4e", 0, 0.3675, 0.25], ["Al", "8f", 0.06, 0.0811, 0.9293], ["Al", "8f", 0.0991, 0.4145, 0.0459], ["Al", "8f", 0.1051, 0.3136, 0.7475], ["Al", "8f", 0.2268, 0.4167, 0.4315]], "relaxed_in": "r²SCAN", "starting_structure": "a calculated one from the Alexandria database"}, "ground_state": {"method": "r²SCAN", "program": "dft", "energy_above_hull_meV_per_atom": 14, "magnetic_order": "none"}, "notes_on_the_results": {"notes": ["The plasma frequency is 2.09 eV at 3° from [101], 1.84 along b and 1.73 at 12° from [10−1], with a root mean square of 1.89. On their own k-mesh, these sums have 0.45 states per eV and atom at the Fermi level.", "The resistivity times λ is 28.0 × 10⁻¹⁶ Ω m² at 3° from [101], 34.1 along b and 38.9 at 12° from [10−1], with a harmonic mean of 33.1."]}, "run_times": {"this_property": ["r²SCAN single point with band energies, 8 runs (28 atoms, 108 k-points): from 15 s (bands at 140 k-points) to 57 s (bands at 396 k-points) on 16 vCPUs (AMD EPYC), summing to 5.7 min.", "BoltzTraP2, band interpolation and Boltzmann transport, 4 runs (28 atoms, 9 bands): from 2 s (60 irreducible k-points) to 6 s (1,037 irreducible k-points) on 4 vCPUs (AMD EPYC), summing to 15 s.", "Together these used 92 vCPU-minutes."]}}